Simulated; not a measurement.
{"formula": "CuMgV2O7", "space_group": "P2/c", "property": "relaxed structure and formation energy", "method": {"name": "r²SCAN+U (U = 3 eV on Cu and 1 eV on V)", "program": "dft", "known_error": "On oxides, oxysalts and halides of mono- and divalent Cu in our tests, each left out of the fit of its elements' energies, it missed measured formation enthalpies by 0.02 eV per atom on average. Its competing phases and elements may have used any of our builds. Put on one zero, their energies agreed within 0.13 meV per atom in nine of ten, but about one magnetic run in fifty ended in another state."}, "notes": ["The hull is built from a list of measured and predicted phases of these elements, in the same method. Most of those were relaxed by a learned potential and then loosely by DFT, which in a few left the potential's cell as it was.", "The energies of the metals with a U, and of O₂, F₂ and Cl₂, each have a shift that is fitted to measured formation enthalpies.", "A label such as Cu1 counts that element's sites, in the structure's order.", "The formation energy is relative to Cu's fitted energy, hcp Mg, V's fitted energy and O₂'s fitted energy.", "Our list of phases has no other structure of this formula, so none was compared.", "In our tests on ten oxides and oxychlorides of divalent Cu, the gap in r²SCAN with a U missed measured ones by 0.4 eV on average, and was from 1.0 too narrow to 0.4 too wide.", "r²SCAN+U can choose the wrong magnetic order, or give one to a crystal that really has none."], "caution": "Some of these results are doubtful; see the notes after them.", "values": {"formation_energy_eV_per_atom": -2.231, "energy_above_hull_meV_per_atom": 10, "band_gap_eV": 2.08, "gap_is_direct": false, "least_direct_gap_eV": 2.09, "density_g_per_cm3": 3.68, "volume_Å3_per_atom": 12.37, "magnetic_order": "antiferromagnetic", "kind_of_order_is_decided_in_this_method": true, "net_moment_μB_per_formula_unit": 0.0, "dimensions_of_bonding": 3, "is_polar": false, "nearest_neighbours_Å": {"V–O": 1.65, "Cu–O": 1.92, "Mg–O": 2.03}, "neighbours": {"Cu1": "4 O (2 at 1.94 and 2 at 1.98 Å) [CuO₄, with angles of 85, 94, 109 and 142°]", "Cu2": "5 O (4 at 1.92 to 1.96 and 1 at 2.42 Å) [distorted CuO₅ trigonal bipyramid]", "Mg1": "6 O (2 at 2.05, 2 at 2.09 and 2 at 2.14 Å) [MgO₆ octahedron, angles 78 to 102°]", "Mg2": "6 O at 2.03 to 2.38 Å", "V1, V2 and V3": "4 O at 1.65 to 1.76 Å [VO₄ tetrahedron, angles 103 to 118°]", "O1 and O5": "2 V at 1.75 to 1.76 Å (140 to 146° apart)", "O2": "1 V at 1.66 Å, 1 Mg at 2.05 Å and 1 Cu at 2.42 Å", "O3, O6, O7 and O9": "1 V at 1.72 to 1.74 Å, 1 Cu at 1.94 to 1.96 Å and 1 Mg at 2.07 to 2.14 Å", "O4": "1 V at 1.71 Å, 1 Cu at 1.98 Å (V–O–Cu 117°) and 1 Mg at 2.38 Å", "O8": "1 V at 1.65 Å and 1 Mg at 2.03 Å", "O10": "1 V at 1.66 Å and 1 Cu at 1.92 Å (V–O–Cu 157°)", "O11": "1 V at 1.69 Å and 2 Mg at 2.08 and 2.13 Å"}, "shortest_distances_of_other_pairs_Å": {"Cu–Mg": 3.05, "Cu–V": 3.15, "V–V": 3.31, "Mg–V": 3.32, "Mg–Mg": 3.34}, "lowest_mixture_of_other_formulas": [{"formula": "Cu2V2O7", "space_group": "C2/c", "share_of_atoms": 0.5, "formation_energy_eV_per_atom": -1.791, "structure_is_from": "the Materials Project"}, {"formula": "Mg2V2O7", "space_group": "P2_1/c", "share_of_atoms": 0.5, "formation_energy_eV_per_atom": -2.691, "structure_is_from": "the Materials Project"}], "energy_above_that_mixture_meV_per_atom": 10}, "structure": {"cell": {"a": 9.677, "b": 8.33, "c": 10.193, "beta": 96.56}, "sites": [["Cu", "2e", 0, 0.0617, 0.25], ["Cu", "4g", 0.296, 0.4292, 0.9088], ["Mg", "2e", 0, 0.428, 0.25], ["Mg", "4g", 0.3513, 0.0673, 0.9198], ["V", "4g", -0.0128, 0.2227, 0.5449], ["V", "4g", 0.3292, 0.284, 0.2096], ["V", "4g", 0.333, 0.2407, 0.624], ["O", "2f", 0.5, 0.3567, 0.25], ["O", "4g", -0.0457, 0.401, 0.6065], ["O", "4g", 0.0257, 0.2325, 0.1261], ["O", "4g", 0.1044, 0.076, 0.885], ["O", "4g", 0.1605, 0.1713, 0.5939], ["O", "4g", 0.2221, 0.4249, 0.2685], ["O", "4g", 0.3061, 0.2555, 0.0397], ["O", "4g", 0.3153, 0.1106, 0.2845], ["O", "4g", 0.3566, 0.2638, 0.7933], ["O", "4g", 0.3473, 0.4104, 0.5407], ["O", "4g", 0.4287, 0.0912, 0.5682]], "relaxed_in": "r²SCAN+U (U = 3 eV on Cu and 1 eV on V)", "before_relaxation": {"source": "a calculated one from the Materials Project", "space_group": "P2/c", "cell": {"a": 10.198, "b": 8.379, "c": 10.237, "beta": 92.89}, "sites": [["Cu", "2e", 0, 0.0657, 0.25], ["Cu", "4g", 0.3017, 0.4275, 0.9109], ["Mg", "2e", 0, 0.4334, 0.25], ["Mg", "4g", 0.3466, 0.0664, 0.9229], ["V", "4g", 0.0234, 0.2148, 0.5425], ["V", "4g", 0.3333, 0.2857, 0.2144], ["V", "4g", 0.3369, 0.2384, 0.6183], ["O", "2f", 0.5, 0.3522, 0.25], ["O", "4g", 0.0128, 0.3944, 0.6127], ["O", "4g", 0.0164, 0.2394, 0.126], ["O", "4g", 0.0761, 0.0801, 0.8804], ["O", "4g", 0.1901, 0.1385, 0.5594], ["O", "4g", 0.2258, 0.4257, 0.2787], ["O", "4g", 0.3077, 0.2553, 0.0436], ["O", "4g", 0.3152, 0.109, 0.2894], ["O", "4g", 0.33, 0.2576, 0.7894], ["O", "4g", 0.3503, 0.4157, 0.5385], ["O", "4g", 0.4529, 0.1044, 0.5742]]}}, "notes_on_the_results": {"notes": ["DFT reaches this structure both by itself and after a learned potential has taken the relaxation's first steps. No distortion of lower symmetry was looked for, except any that an order of spins or orbitals brings, so the crystal may be unstable against one.", "The crystal's relaxation moved far from the starting structure.", "Through its 4 O, Cu1 shares an edge with 1 Mg, and corners with 2 Mg and 4 V. Through its 5 O, Cu2 shares edges with 2 Mg, and corners with 5 V. Through its 6 O, Mg1 shares edges with 3 Cu, and corners with 6 V. Through its 6 O, Mg2 shares edges with 1 Cu and 1 Mg, and corners with 1 Cu and 6 V. Through its 4 O, V1 shares corners with 3 Cu, 3 Mg and 1 V (V–O–V 146°). Through their 4 O, V2 and V3 each share corners with 2 Cu, 3 Mg and 1 V (V–O–V 140 to 146°).", "Occupations of the d shells' natural orbitals, out of 1 for each spin, with U = 3 eV on Cu and 1 eV on V: Cu1, majority 0.99 × 5 and minority 0.99 × 4, 0.31; Cu2, majority 0.99 × 4, 0.98 and minority 0.99 × 3, 0.98, 0.31; V1, 0.36, 0.35, 0.33, 0.29, 0.27 in both spins; V2, 0.36, 0.35, 0.33, 0.30, 0.28 in both spins. Other sites are left out.", "The electrons with a U may settle in several states, and this is the lowest that a search found in this cell.", "The band gap is indirect, from the zone-boundary point k = (0.5, 0.5, 0) to the zone-boundary point k = (0, 0, 0.5). The least direct gap lies at the zone-boundary point k = (0.5, 0, −0.5). Here k is in the reciprocal axes of the conventional cell."]}, "run_times": {"relaxation_and_ground_state": ["The learned potential PET-OMat, first guess at the structure, which DFT may not use (66 atoms): 13 s on 4 vCPUs (Intel Xeon).", "r²SCAN+U single point, 11 runs (spin-polarised): from 21 s (66 atoms, 8 k-points, light settings) to 79 s (132 atoms, 4 k-points, light settings) on 16 vCPUs, summing to 8.0 min.", "r²SCAN+U single point, 27 runs: from 31 s (66 atoms, 8 k-points, light settings) to 5.8 min (132 atoms, 4 k-points, spin-polarised, light settings) on 4 vCPUs, summing to 69 min.", "r²SCAN+U single point, 4 runs (spin-polarised): from 4 s (132 atoms, 4 k-points, light settings) to 9 s (66 atoms, 54 k-points) on one H100 GPU, summing to 26 s.", "r²SCAN+U search for the lowest filling of the orbitals, 3 runs (66 atoms, spin-polarised, light settings): from 2.2 min (6 k-points) to 7.0 min (4 k-points) on 4 vCPUs, summing to 14 min.", "r²SCAN+U relaxation, 3 runs (66 atoms, spin-polarised): from 1.8 min (18 k-points, 2 steps) to 2.4 min (12 k-points, 11 steps) on 16 vCPUs, summing to 6.3 min.", "r²SCAN+U relaxation, 2 runs (66 atoms, 8 k-points, spin-polarised): 2.9 min (11 steps) and 3.1 min (2 steps) on 4 vCPUs (Intel Xeon 6975P-C).", "r²SCAN+U single point with band energies, 2 runs (66 atoms, 54 k-points, spin-polarised): 3.5 min (bands at 52 k-points) and 5.2 min (bands at 47 k-points) on 16 vCPUs.", "Together these used 12 vCPU-hours and 26 s of an H100."]}}